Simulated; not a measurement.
{"formula": "InRuF6", "space_group": "R-3", "property": "Mössbauer parameters", "of": {"nucleus": "99Ru"}, "method": {"name": "r²SCAN", "program": "dft", "known_error": "In our tests its isomer shifts missed 11 measured ones by 0.06 mm/s on average, of a range of 1.9."}, "notes": ["The parameters are for atoms at rest. Velocities are for the γ ray of 89.4 keV. The coupling is eQVzz, for the excited level's tabulated quadrupole moment Q of +231 mb (Stone, IAEA, INDC(NDS)-0833, 2021).", "The hyperfine field rests on the calculated magnetic order, leaves out its orbital and dipolar parts, which can be as large, and isn't given as a value. In our tests on two oxides, with parallel spins, it was 0.9 and 2.9 times the measured one.", "The isomer shift is against Ru metal, from the density at the nucleus by a straight line that is fitted to the measured shifts of 11 sites. Four of those are complex ions, which we calculated in salts of our own choice. We haven't compared this nucleus's calculated couplings with measured ones.", "Spin–orbit coupling is left out, which can move the gradients at and beside In. In our tests it moved some heavy elements' by next to nothing, and Bi's in Bi₂Se₃ by over half.", "The gradients are those of the magnetic state, whose order, uneven filling of the orbitals or slight distortion can give a site a gradient or an asymmetry that the structure's symmetry forbids.", "The gradient at Ru depends on how its open d shell is filled, which spin–orbit coupling, left out here, can change. In our tests on four salts of Fe with nearly degenerate d orbitals, the splittings were mostly 1.6 to 3 times too large.", "The remaining notes are on the crystal's structure and ground state.", "r²SCAN can choose the wrong magnetic order, or give one to a crystal that really has none."], "caution": "The crystal's structure or ground state is in some doubt; see the notes after the results.", "structure": {"cell": {"a": 5.125, "c": 14.162}, "sites": [["In", "3a", 0, 0, 0], ["Ru", "3b", 0, 0, 0.5], ["F", "18f", 0.0106, 0.3561, 0.2488]], "relaxed_in": "r²SCAN", "starting_structure": "a calculated one from the Alexandria database"}, "values": {"sites": {"Ru": {"isomer_shift_mm_per_s": -0.79, "quadrupole_coupling_mm_per_s": 1.59, "Vzz_1e21_V_per_m2": 20.6, "asymmetry": 0, "Vzz_axis": "along c", "contact_hyperfine_field_T": null}}}, "ground_state": {"method": "r²SCAN", "program": "dft", "energy_above_hull_meV_per_atom": 28, "magnetic_order": "ferromagnetic", "kind_of_order_is_decided_in_this_method": false}, "notes_on_the_results": {"notes": ["At Ru the calculation gives a contact hyperfine field of −25.4 T, counted as positive along the crystal's net spin moment.", "By Löwdin's projections, Ru's d orbitals hold 6.18 electrons, and dxy + dx²−y² − (dxz + dyz)/2 − dz² is +0.61, with z along the axis of Vzz. These counts move charge from anions to cations, so they compare only between sites with like neighbours, and to about 0.03 electron. A positive imbalance makes Vzz more positive, but uneven p orbitals, which aren't counted, often outweigh it.", "The remaining notes are on the crystal's structure and ground state.", "The magnetic order is undecided, since the lowest states are too close to rank with confidence.", "Without a U, the gap in r²SCAN of a compound with moments on an open d shell can be several times too narrow.", "The ground state leaves out spin–orbit coupling, which is strong on Ru, and can change or remove the moments, and with them the order and any gap."]}, "run_times": {"this_property": ["r²SCAN single point with electric field gradients (8 atoms, 8×8×8 k-mesh, spin-polarised): 15 s on 16 vCPUs (AMD EPYC).", "r²SCAN single point (8 atoms, 8×8×8 k-mesh, spin-polarised): 15 s on 16 vCPUs (AMD EPYC).", "Together these used 8.0 vCPU-minutes."]}}